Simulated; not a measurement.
{"material": "GaN with Ca on 16.7% of the cation sites and Si on 16.7% of the cation sites, as a (0001) film at 0% biaxial strain", "series": ["GaN with 8 X on cation sites and 8 Si on cation sites, in a cell of 48 formula units, as a film at 0% strain: the element X changes", "GaN with 8 Ca on cation sites and 8 X on cation sites, in a cell of 48 formula units, as a film at 0% strain: the element X changes", "GaN with n Ca on cation sites and n Si on cation sites, in a cell of 48 formula units, as a film at 0% strain: the number n changes", "GaN with 8 Ca on cation sites and 8 Si on cation sites, in a cell of 48 formula units, as a film: the strain changes"], "method": "Plane-wave PAW DFT in our DFT code, with static nuclei, in a neutral periodic cell of 48 formula units, Ga32Ca8Si8N48. Structures were searched with the learned potential PET-MAD, which also proposed the steps, and relaxed on r²SCAN+rVV10's forces at the k-point (¼, ¼, ¼). Values in r²SCAN, PBEsol and LDA are each relaxed again in that functional, on its own lattice, and HSE06's are single points on the r²SCAN+rVV10 structures. Energies, gaps and charges are taken on four k-points that include Γ, after a search for lower electronic states, which also tries spin in the main method, and in the others if the gap is narrow. A gap is between the last filled and the first empty level there, a defect's included. The smooth cutoff is centred at 570 eV, or 510 eV in HSE06. The film is a bulk cell with no surfaces, whose plane is held at this strain from the same composition's stress-free wurtzite phase (positive is tensile). Its height is free. The cations are in one fixed quasi-random arrangement. Coordinations are Hoppe's effective ones, with their weighted bond lengths. The dopants' and vacancies' sites aren't searched again in the reversed state, so it can differ in energy. Uniform reversal is a climbing elastic band on which the columns of atoms along c are held in step. The atoms are otherwise free. A barrier is its top over the starting state. That top wasn't tested for a second unstable direction, so a lower way may lie beside it. The polarisation is half the charge that a reversal moves along c, by Berry phases. Those phases, and the images' and the reversed state's energies, are at (¼, ¼, ¼). The steepest slope is the field along c at which the band's own path would run downhill throughout. Nothing is relaxed in a field, so it only estimates the intrinsic coercive field. Real films switch by nuclei and moving walls, at lower fields. The free path holds no atoms, and its barrier depends on the cell's size. It was searched with PET-MAD, on which its way between the saddles rests. The other methods have only the saddle that is highest in the main one.", "known_errors": ["The checks against measurements give mean differences, for r²SCAN+rVV10 unless another method is named. Our marks were set beforehand. A value's is in brackets, and changes between compositions or stresses have to be within 50% of their size, with 80% going the right way.", "The polarisation, against the remanent one of AlScN, AlBN, AlYN, AlGdN, GaScN and ZnMgO films: 7% off on 15 values (mark 10%); the changes are 37% off; 6 of 6 go the right way. This met our marks.", "The steepest slope of a uniform reversal's energy against its polarisation, in stress-free cells, against alloy films' coercive fields: 4.0 times as large on 9 values (mark 50%). This missed our marks. In clamped AlScN it's 6 times. Films switch by nuclei and moving walls.", "That slope's relative changes, against those of coercive fields: the changes are 39% off; 12 of 14 go the right way. This met our marks.", "Barriers have no measured values. Other dopants weren't checked, nor the effects of vacancies.", "VASP's r²SCAN+rVV10 differs by 1% on 6 barriers (of 228 meV per formula unit on average).", "In undoped crystals, on 24 barriers (of 409 meV per formula unit on average), the differences from the RPA are 3% for r²SCAN+rVV10, 4% for r²SCAN, 8% for PBEsol, 4% for LDA and 2% for HSE06.", "The free path is searched twice, the second time harder, and the lower sound one is kept. ", "Our DFT code warns that the Berry phases' mesh is coarse, but 2×2×4 k-points changed 7 polarisations by 0.2% at most.", "Another quasi-random arrangement of the dopants changed 12 uniform barriers by 4% on average, and 19 meV per formula unit at most."], "starting_state": {"r²SCAN+rVV10": {"a_A": 3.233, "c_A": 5.205, "c_over_a": 1.61, "mean_u": 0.3803, "least_and_most_buckling_of_a_column_A": [0.26, 0.82], "volume_per_cation_site_A3": 23.56, "by_element": {"Ga": {"coordination": 3.8, "bond_A": 1.945, "bader_charge_e": 1.64}, "Ca": {"coordination": 4.0, "bond_A": 2.258, "bader_charge_e": 1.45}, "Si": {"coordination": 3.8, "bond_A": 1.774, "bader_charge_e": 3.12}, "N": {"coordination": 3.3, "bond_A": 1.905, "bader_charge_e": -1.86}}, "mean_stress_in_the_plane_GPa": 0.0}, "gap_eV": {"r²SCAN+rVV10": 1.79, "HSE06": 2.65}}, "uniform_reversal": {"by the layered hexagonal structure": {"motion": "Each buckled layer flattens, and buckles the other way.", "barrier_meV_per_formula_unit": {"r²SCAN+rVV10": 507.4, "r²SCAN": 502.1, "PBEsol": 474.7, "LDA": 491.7, "HSE06": 514.3}, "polarisation_uC_per_cm2": {"r²SCAN+rVV10": 127.4, "r²SCAN": 126.7, "PBEsol": 127.0, "LDA": 129.6}, "steepest_slope_as_a_field_there_and_back_MV_per_cm": {"r²SCAN+rVV10": [44.1, 47.1], "r²SCAN": [43.6, 48.2], "PBEsol": [41.0, 44.4], "LDA": [42.7, 46.1]}, "reversed_state's_energy_meV_per_formula_unit": {"r²SCAN+rVV10": -2.0, "r²SCAN": -1.6, "PBEsol": -1.9, "LDA": -2.5}, "r²SCAN+rVV10": {"anions'_mean_travel_against_the_cations_A": 1.248, "effective_charge_of_an_anion_over_that_travel_e": -3.0, "images": {"charge_switched_uC_per_cm2": [0.0, 1.3, 8.9, 28.5, 57.8, 95.2, 136.3, 179.3, 214.1, 238.6, 249.9, 253.7, 254.8], "energy_meV_per_formula_unit": [0.0, 3.5, 40.1, 156.7, 331.4, 464.7, 507.4, 439.5, 264.4, 99.8, 27.5, 3.0, -2.0], "largest_force_left_eV_per_A": 0.07}}, "top": {"r²SCAN+rVV10": {"a_A": 3.233, "c_A": 5.095, "c_over_a": 1.576, "mean_u": 0.5113, "least_and_most_buckling_of_a_column_A": [-0.09, -0.02], "volume_per_cation_site_A3": 23.06, "by_element": {"Ga": {"coordination": 3.3, "bond_A": 1.886, "bader_charge_e": 1.65}, "Ca": {"coordination": 4.3, "bond_A": 2.235, "bader_charge_e": 1.43}, "Si": {"coordination": 3.6, "bond_A": 1.744, "bader_charge_e": 3.1}, "N": {"coordination": 3.0, "bond_A": 1.856, "bader_charge_e": -1.85}}, "mean_stress_in_the_plane_GPa": -13.2}, "gap_eV": {"r²SCAN+rVV10": 1.62, "HSE06": 2.42}}}}, "lowest_free_path_found": {"search": "PET-MAD relaxed 10 paths, towards 1 reversed state. The one that was kept, by its r²SCAN+rVV10 top, began as the route by the layered hexagonal structure, taken by single columns. It has 20 high summits in PET-MAD, of which r²SCAN+rVV10 refined 1.", "barrier_meV_per_formula_unit": {"r²SCAN+rVV10": 88.6, "r²SCAN": 85.0, "PBEsol": 82.1, "LDA": 86.5, "HSE06": 84.8}, "r²SCAN+rVV10": {"barrier_eV_per_cell": 4.25, "barrier_over_the_lowest_uniform_one": 0.17, "columns_at_the_top": {"under a fifth of the way": 14, "on their way": 1, "over four fifths of the way": 9}}, "top": {"r²SCAN+rVV10": {"a_A": 3.233, "c_A": 5.25, "c_over_a": 1.624, "mean_u": 0.4861, "least_and_most_buckling_of_a_column_A": [-0.86, 0.85], "volume_per_cation_site_A3": 23.77, "by_element": {"Ga": {"coordination": 3.8, "bond_A": 1.937, "bader_charge_e": 1.65}, "Ca": {"coordination": 4.0, "bond_A": 2.272, "bader_charge_e": 1.45}, "Si": {"coordination": 3.9, "bond_A": 1.783, "bader_charge_e": 3.12}, "N": {"coordination": 3.3, "bond_A": 1.903, "bader_charge_e": -1.86}}, "mean_stress_in_the_plane_GPa": -1.7}, "gap_eV": {"r²SCAN+rVV10": 1.76, "HSE06": 2.62}}}, "changes": {"from": "GaN with Ca on 16.7% of the cation sites and Si on 16.7% of the cation sites, stress-free", "the barrier to uniform reversal by the layered hexagonal structure, in meV per formula unit": {"r²SCAN+rVV10": 91.7, "r²SCAN": 82.7, "PBEsol": 95.4, "LDA": 103.5, "HSE06": 93.7, "methods_agree_on_the_sign": "yes"}, "the barrier on the lowest free path found, in meV per formula unit": {"r²SCAN+rVV10": 1.2, "r²SCAN": 1.1, "PBEsol": 1.2, "LDA": 1.4, "HSE06": 2.2, "methods_agree_on_the_sign": "too close to tell"}, "the polarisation that reverses by the layered hexagonal structure, in μC/cm²": {"r²SCAN+rVV10": -0.1, "r²SCAN": -0.1, "PBEsol": -0.2, "LDA": -0.1, "methods_agree_on_the_sign": "too close to tell"}}, "r²SCAN+rVV10_structure_at_the_top_by_the_layered_hexagonal_structure": {"cell_A": [[9.7, 0.0, 0.0], [0.0, 11.2, 0.0], [0.0, 0.0, 10.19]], "fractional_positions": {"Ga": "0.0013 0.9971 0.9934; 0.1787 0.2517 0.9760; 0.9990 0.1645 0.2043; 0.9971 0.9964 0.4442; 0.1718 0.2542 0.4630; 0.9997 0.1679 0.7288; 0.1426 0.4147 0.7211; 0.9941 0.6677 0.2224; 0.1676 0.9075 0.2290; 0.0065 0.5016 0.4324; 0.9869 0.6609 0.7096; 0.1469 0.9143 0.7002; 0.3442 0.1608 0.2145; 0.5100 0.4168 0.2052; 0.4959 0.2679 0.5175; 0.3143 0.5025 0.9150; 0.4983 0.7273 0.9700; 0.5040 0.9125 0.1849; 0.5068 0.7401 0.4814; 0.5120 0.9056 0.7630; 0.8437 0.2618 0.9551; 0.6610 0.1750 0.2411; 0.6687 0.9949 0.4675; 0.8410 0.2412 0.4687; 0.6751 0.1639 0.6930; 0.8481 0.4158 0.6810; 0.6718 0.4832 0.9609; 0.8211 0.9166 0.1774; 0.6619 0.5021 0.4555; 0.8298 0.7591 0.4574; 0.6908 0.6708 0.7196; 0.8326 0.9259 0.7637", "Ca": "0.1974 0.4174 0.2226; 0.3139 0.9924 0.9700; 0.3388 0.9921 0.4659; 0.3294 0.1507 0.7173; 0.5101 0.4498 0.7194; 0.3203 0.7066 0.7148; 0.6490 0.0388 0.9774; 0.8241 0.7359 0.9720", "Si": "0.0067 0.4918 0.0178; 0.1558 0.7333 0.9669; 0.1615 0.7412 0.4439; 0.5050 0.2695 0.9124; 0.3523 0.6658 0.2259; 0.3230 0.5066 0.5180; 0.8312 0.4104 0.2491; 0.6626 0.6574 0.2180", "N": "0.9939 0.9933 0.2116; 0.1734 0.2280 0.1950; 0.0109 0.1639 0.4565; 0.1761 0.4279 0.4650; 0.9990 0.0068 0.7373; 0.1493 0.2587 0.7550; 0.0016 0.1682 0.9875; 0.1583 0.4223 0.9844; 0.9789 0.4917 0.2156; 0.1916 0.7270 0.2627; 0.9994 0.6681 0.4318; 0.1465 0.8918 0.4338; 0.9897 0.5038 0.7478; 0.1203 0.7588 0.6639; 0.0270 0.6421 0.0107; 0.1358 0.8734 0.0077; 0.3366 0.9929 0.2138; 0.4986 0.2562 0.2208; 0.3371 0.1857 0.4854; 0.4810 0.4377 0.4885; 0.3286 0.9496 0.7257; 0.5219 0.2566 0.7266; 0.3636 0.1896 0.9565; 0.4873 0.4228 0.9455; 0.3781 0.5251 0.2427; 0.5004 0.7439 0.2135; 0.3225 0.6618 0.4838; 0.5237 0.8966 0.4815; 0.2968 0.5072 0.7030; 0.5316 0.7375 0.7552; 0.3107 0.6657 0.9667; 0.5050 0.8901 0.9786; 0.6631 0.0077 0.2215; 0.8331 0.2579 0.2369; 0.6620 0.1704 0.4784; 0.8405 0.4137 0.4462; 0.6658 0.0041 0.7321; 0.8392 0.2523 0.6977; 0.6611 0.2343 0.9707; 0.8507 0.4262 0.9958; 0.6803 0.4921 0.2496; 0.8172 0.7456 0.2085; 0.6691 0.6661 0.4140; 0.8364 0.9206 0.4784; 0.7064 0.5172 0.6785; 0.8406 0.7621 0.7256; 0.6388 0.6308 0.0361; 0.8328 0.9291 0.9749"}}, "run_times": ["one route's r²SCAN+rVV10 relaxations and elastic bands in our DFT code, with starts and steps from PET-MAD (96 atoms): 1,426 s on 8 vCPUs (AMD EPYC 9755).", "a search for paths with PET-MAD, and its r²SCAN+rVV10 saddles in our DFT code, 2 runs (96 atoms): 3,166 to 5,257 s each on 16 vCPUs (AMD EPYC 9755, Intel Xeon 6975P-C).", "r²SCAN+rVV10 single points in our DFT code, with a search for lower electronic states and Bader charges (96 atoms): 585 s on 8 vCPUs (AMD EPYC 9755).", "the phases, bands and saddle relaxed again in r²SCAN, in our DFT code, with steps from PET-MAD (96 atoms): 971 s on 8 vCPUs (AMD EPYC 9755).", "r²SCAN single points in our DFT code, with a search for lower electronic states (96 atoms): 131 s on 8 vCPUs (AMD EPYC 9755).", "the phases, bands and saddle relaxed again in PBEsol, in our DFT code, with steps from PET-MAD (96 atoms): 565 s on 8 vCPUs (AMD EPYC 9755).", "PBEsol single points in our DFT code, with a search for lower electronic states (96 atoms): 77 s on 8 vCPUs (AMD EPYC 9755).", "the phases, bands and saddle relaxed again in LDA, in our DFT code, with steps from PET-MAD (96 atoms): 555 s on 8 vCPUs (AMD EPYC 9755).", "LDA single points in our DFT code, with a search for lower electronic states (96 atoms): 74 s on 8 vCPUs (AMD EPYC 9755).", "HSE06 single points in our DFT code, with a search for lower electronic states (96 atoms): 30 s on one H100.", "r²SCAN+rVV10 single points in our DFT code, with a search for lower electronic states and Berry phases (96 atoms): 282 s on 8 vCPUs (AMD EPYC 9755).", "r²SCAN single points in our DFT code, with a search for lower electronic states and Berry phases (96 atoms): 285 s on 8 vCPUs (AMD EPYC 9755).", "PBEsol single points in our DFT code, with a search for lower electronic states and Berry phases (96 atoms): 180 s on 8 vCPUs (AMD EPYC 9755).", "LDA single points in our DFT code, with a search for lower electronic states and Berry phases (96 atoms): 173 s on 8 vCPUs (AMD EPYC 9755)."]}